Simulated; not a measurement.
{"formula": "K3WO(SH)S3", "space_group": "Pmn2_1", "property": "dielectric response", "method": {"name": "r²SCAN perturbation theory for the field, and r²SCAN+rVV10 finite displacements for the vibrations, at 0 K", "program": "dft", "known_error": "In our tests against measurements, in r²SCAN, electronic permittivities under 5, in transition metals' compounds, were typically 10% off (4 crystals), and static ones under 20 were 4% off (85, mostly measured at room temperature), but no tested crystal was molecular or hydrogen-bonded."}, "notes": ["Harmonic stretches of bonds to H lie several per cent above the real ones.", "Any group that turns in the real crystal, and would add to the static permittivity, is held here in one orientation.", "The indices and the reflectance, at normal incidence, hold well below the gap and above the vibrations, and the polarisability is by Clausius and Mossotti's relation. A single permittivity is a mean over directions, and the single index and the reflectance follow from the mean electronic permittivity. The principal indices are listed lowest first, and the birefringence is their spread.", "Tensors have x along a and y in the plane of a and b, and a Born tensor is that of the atom at its site's listed position, with a row for each direction of the field. An element's sites are numbered in the structure's order.", "The listed frequencies are harmonic, at Γ and transverse, with each degenerate set given once. Stability away from Γ wasn't calculated.", "The static permittivity is for a cell that keeps its shape, so it leaves out any part from a piezoelectric strain.", "The values leave out spin–orbit coupling.", "The remaining notes are on the crystal's structure and ground state.", "The gap in r²SCAN+rVV10 is typically 20 to 30% too narrow, by our tests."], "structure": {"cell": {"a": 9.514, "b": 6.338, "c": 8.037}, "sites": [["K", "2a", 0, -0.0006, 0], ["K", "4b", 0.2285, 0.6079, 0.2557], ["W", "2a", 0, 0.9968, 0.51], ["O", "2a", 0, 0.8681, 0.3176], ["H", "2a", 0, 0.5911, 0.8243], ["S", "2a", 0, 0.3424, 0.4767], ["S", "2a", 0, 0.4964, 0.9744], ["S", "4b", 0.1888, 0.8999, 0.6507]], "relaxed_in": "r²SCAN+rVV10", "starting_structure": "a calculated one from the Materials Project"}, "values": {"static_permittivity": 5.93, "electronic_permittivity": 3.37, "ionic_permittivity": 2.56, "refractive_index": 1.84, "principal_refractive_indices": [1.764, 1.868, 1.872], "birefringence": 0.108, "reflectance_below_the_gap": 0.087, "electronic_polarisability_Å3_per_formula_unit": 25.5, "static_permittivity_tensor": [[5.81, 0, 0], [0, 6.16, 0], [0, 0, 5.81]], "electronic_permittivity_tensor": [[3.5, 0, 0], [0, 3.49, 0], [0, 0, 3.11]], "born_charges_e": [{"site": "K1", "mean": 1.21, "tensor": [[1.19, 0, 0], [0, 1.05, -0.03], [0, -0.05, 1.38]]}, {"site": "K2", "mean": 1.21, "tensor": [[1.24, -0.06, -0.15], [0.15, 1.26, -0.11], [-0.14, 0.05, 1.13]]}, {"site": "W", "mean": 2.73, "tensor": [[2.8, 0, 0], [0, 2.89, 0.02], [0, -0.16, 2.49]]}, {"site": "O", "mean": -1.49, "tensor": [[-0.79, 0, 0], [0, -1.18, -1.04], [0, -0.91, -2.49]]}, {"site": "H", "mean": 0.06, "tensor": [[-0.04, 0, 0], [0, 0.21, 0.03], [0, -0.07, 0.01]]}, {"site": "S1", "mean": -1.28, "tensor": [[-0.6, 0, 0], [0, -2.57, 0.3], [0, 0.55, -0.69]]}, {"site": "S2", "mean": -1.16, "tensor": [[-1.15, 0, 0], [0, -1.29, -0.03], [0, -0.06, -1.05]]}, {"site": "S3", "mean": -1.24, "tensor": [[-1.94, 0.45, -0.73], [0.56, -0.82, 0.26], [-0.6, 0.21, -0.96]]}], "infrared_active_frequencies_cm-1": [47, 51, 53, 61, 71, 73, 81, 88, 89, 91, 103, 105, 109, 116, 119, 120, 132, 135, 138, 150, 152, 160, 173, 183, 185, 187, 189, 189, 193, 194, 287, 287, 288, 394, 394, 399, 465, 465, 465, 474, 477, 892, 900, 2634, 2634], "permittivity_that_each_adds": [0.02, 0.0, 0.04, 0.04, 0.08, 0.05, 0.0, 0.08, 0.0, 0.0, 0.05, 0.0, 0.42, 0.32, 0.33, 0.02, 0.09, 0.02, 0.17, 0.03, 0.01, 0.07, 0.16, 0.15, 0.0, 0.0, 0.0, 0.02, 0.01, 0.0, 0.02, 0.01, 0.01, 0.04, 0.01, 0.03, 0.02, 0.08, 0.08, 0.01, 0.0, 0.04, 0.01, 0.0, 0.0], "other_optical_frequencies_cm-1": [57, 71, 80, 92, 111, 123, 126, 152, 185, 279, 397, 470], "highest_polar_longitudinal_frequency_cm-1": 2634}, "ground_state": {"method": "r²SCAN+rVV10", "program": "dft", "energy_above_hull_meV_per_atom": 0, "magnetic_order": "none"}, "notes_on_the_results": {"notes": ["Of the 2.56 that the ions add to the mean permittivity, 0.42 comes from the vibration at 109 cm⁻¹ (kinetic energy 78% K and 13% S), 0.33 from that at 119 cm⁻¹ (64% K and 33% S) and 0.32 from that at 116 cm⁻¹ (81% K and 11% W). The polar vibrations' mean frequency, weighted by what each adds and taken over inverse squares, is 121 cm⁻¹. That leaves out those under 61 cm⁻¹, which together add only 0.06.", "The lowest optical vibration's kinetic energy is 45% W, 26% S, 19% K and 11% O, and the highest one's 97% H."]}, "run_times": {"this_property": ["r²SCAN+rVV10 finite-difference Γ-point phonons with their ground state (20 atoms, 36 k-points): 2.2 min on 16 vCPUs (AMD EPYC).", "r²SCAN DFPT permittivity and Born charges with their ground state (20 atoms, 36 k-points, further k-points of its own for the field's response): 18 s on 16 vCPUs (AMD EPYC).", "Together these used 40 vCPU-minutes."]}}